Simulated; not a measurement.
{"formula": "Ba2SnAsP", "space_group": "P2_1/m", "property": "relaxed structure and formation energy", "method": {"name": "r²SCAN+rVV10", "program": "dft"}, "notes": ["The values with spin–orbit coupling rest on a further run, with no atom moved. All the others leave it out.", "The hull is built from a list of measured and predicted phases of these elements, in the same method. Most of those were relaxed by a learned potential and then loosely by DFT, which in a few left the potential's cell as it was.", "A label such as Ba1 counts that element's sites, in the structure's order.", "Our list of phases has no other structure of this formula, so none was compared."], "caution": "Some of these results are doubtful; see the notes after them.", "structure": {"cell": {"a": 8.172, "b": 4.333, "c": 9.141, "beta": 89.96}, "sites": [["Ba", "2e", 0.2142, 0.25, 0.4702], ["Ba", "2e", 0.2402, 0.25, 0.9947], ["Sn", "2e", 0.5792, 0.25, 0.3086], ["As", "2e", 0.8973, 0.25, 0.2513], ["P", "2e", 0.5718, 0.25, 0.8017]], "relaxed_in": "r²SCAN+rVV10", "before_relaxation": {"source": "a calculated one from the Alexandria database", "space_group": "P2_1/m", "cell": {"a": 8.89, "b": 4.383, "c": 9.524, "beta": 99.17}, "sites": [["Ba", "2e", 0.1958, 0.25, 0.4367], ["Ba", "2e", 0.279, 0.25, 0.9422], ["Sn", "2e", 0.5449, 0.25, 0.3297], ["As", "2e", 0.8429, 0.25, 0.3044], ["P", "2e", 0.5908, 0.25, 0.8127]]}}, "values": {"formation_energy_eV_per_atom": -0.991, "energy_above_hull_meV_per_atom": 92, "cohesive_energy_eV_per_atom": 3.9, "band_gap_eV": 0.19, "gap_is_direct": false, "least_direct_gap_eV": 0.29, "density_g_per_cm3": 5.12, "volume_Å3_per_atom": 32.37, "magnetic_order": "none", "formation_energy_with_spin_orbit_eV_per_atom": -0.99, "band_gap_with_spin_orbit_eV": 0.19, "least_direct_gap_with_spin_orbit_eV": 0.28, "dimensions_of_bonding": 3, "is_polar": false, "nearest_neighbours_Å": {"Sn–As": 2.65, "Sn–P": 2.69, "Ba–P": 3.23, "Ba–As": 3.27}, "neighbours": {"Ba1": "3 As (1 at 3.27 and 2 at 3.46 Å), 3 Sn (1 at 3.33 and 2 at 3.41 Å) and 2 P at 3.73 Å [1 more P at 4.21 Å]", "Ba2": "3 P (1 at 3.23 and 2 at 3.24 Å) and 3 As (2 at 3.32 and 1 at 3.65 Å) [BaP₃As₃ octahedron, uneven bonds, angles 81 to 100°]", "Sn": "1 As at 2.65 Å, 2 P at 2.69 Å and 3 Ba (1 at 3.33 and 2 at 3.41 Å)", "As": "1 Sn at 2.65 Å and 6 Ba at 3.27 to 3.65 Å", "P": "2 Sn at 2.69 Å (107° apart) and 5 Ba (1 at 3.23, 2 at 3.24 and 2 at 3.73 Å)"}, "lowest_mixture_of_other_formulas": [{"formula": "Ba3Sn2P4", "space_group": "P2_1/c", "share_of_atoms": 0.45, "formation_energy_eV_per_atom": -0.964, "structure_is_from": "the Materials Project"}, {"formula": "Ba14Sn3As12", "space_group": "R3", "share_of_atoms": 0.387, "formation_energy_eV_per_atom": -1.263, "structure_is_by_analogy": true}, {"formula": "Ba3SnAs3", "space_group": "P2_1/c", "share_of_atoms": 0.093, "formation_energy_eV_per_atom": -1.179, "structure_is_by_analogy": true}, {"formula": "BaSn2", "space_group": "P-3m1", "share_of_atoms": 0.07, "formation_energy_eV_per_atom": -0.726, "structure_is_from": "the Materials Project"}], "energy_above_that_mixture_meV_per_atom": 92}, "notes_on_the_results": {"notes": ["DFT reaches this structure both by itself and after a learned potential has taken the relaxation's first steps. No distortion of lower symmetry was looked for, except any that an order of spins or orbitals brings, so the crystal may be unstable against one.", "With a gap as narrow as this crystal's, r²SCAN+rVV10 can put the wrong valley lowest, as it does in Ge.", "The crystal's relaxation moved far from the starting structure.", "Through its 3 As and 2 P, Ba1 shares a face with 1 Ba, edges with 5 Ba and 1 Sn, and corners with 10 Ba (Ba–As/P–Ba 123 to 145°) and 5 Sn. Through its 3 As and 3 P, Ba2 shares a face with 1 Ba, edges with 7 Ba and 3 Sn, and corners with 10 Ba (Ba–As/P–Ba 123 to 145°) and 3 Sn. Through its 1 As and 2 P, Sn shares edges with 4 Ba, and corners with 8 Ba and 2 Sn (Sn–P–Sn 107°).", "The formation energy is relative to bcc Ba, grey Sn, grey As and black P (measured enthalpies usually start from red P or else from white P, which lies higher).", "No moments survive from a start with parallel spins.", "The band gap is indirect, from a point near k = (0, 0.07, 0.5) to the zone-boundary point k = (0.5, 0, 0.5). The least direct gap lies at the zone-boundary point k = (0, 0, 0.5). Here k is in the reciprocal axes of the conventional cell.", "Spin–orbit coupling changes the gap by at most a third, and on average narrows the direct gaps by under a third of the least one, so the bands are taken not to be inverted by it.", "In r²SCAN+rVV10, a gap as narrow as this crystal's is often half the real one, or less."], "on_the_method": {"known_error": "On compounds with a large volume per atom in our tests, it missed measured formation enthalpies by 0.06 eV per atom and volumes by 1.7% on average. Its competing phases and elements may have used any of our builds. Put on one zero, their energies agreed within 0.13 meV per atom in nine of ten, but about one magnetic run in fifty ended in another state."}}, "run_times": {"relaxation_and_ground_state": ["The learned potential PET-MAD, first guess at the structure, which DFT may not use (10 atoms): 14 s on 4 vCPUs (Intel Xeon).", "r²SCAN+rVV10 single point, 5 runs (10 atoms): from 8 s (40 k-points) to 20 s (36 k-points, spin-polarised) on 4 vCPUs (AMD EPYC), summing to 70 s.", "r²SCAN+rVV10 single point (10 atoms, 126 k-points): 7 s on 16 vCPUs (AMD EPYC).", "r²SCAN+rVV10 relaxation, 3 runs (10 atoms): from 7 s (36 k-points, 2 steps) to 16 s (108 k-points, 7 steps) on 16 vCPUs (AMD EPYC), summing to 35 s.", "r²SCAN+rVV10 single point with band energies, 2 runs (10 atoms, 72 k-points): 7 s (bands at 41 k-points) and 12 s (bands at 128 k-points) on 16 vCPUs (AMD EPYC).", "r²SCAN+rVV10 single point with band energies (10 atoms, 72 k-points, bands at 8 k-points): 13 s on 4 vCPUs (AMD EPYC).", "r²SCAN+rVV10+SOC single point with band energies, 2 runs (10 atoms, 40 k-points): 11 s (bands at 12 k-points) and 15 s (with a search for the band edges over many further k-points) on 16 vCPUs (AMD EPYC).", "Together these used 30 vCPU-minutes."]}}